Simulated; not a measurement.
{"formula": "LiCeBr5", "space_group": "C2/c", "property": "band gap", "method": {"name": "HSE06, without phonons or spin–orbit coupling, but for the values that name the coupling", "program": "dft", "known_error": "In our three tests on gaps that end in an empty f level, HSE06 without spin–orbit coupling lay 0 to 1.1 eV above the measured optical gap."}, "notes": ["The change that spin–orbit coupling makes to the gap is from HSE06 made self-consistent with it.", "Coordinates of k are in the reciprocal axes of the conventional cell.", "The remaining notes are on the crystal's structure and ground state.", "r²SCAN leaves the 4f electron of trivalent Ce at the Fermi level, which can make an insulator a metal. A partly filled 4f shell has several states in r²SCAN, and a calculation can end in one that is up to 0.1 eV per atom above the lowest."], "caution": "The crystal's structure or ground state is in some doubt; see the notes after the results.", "structure": {"cell": {"a": 10.678, "b": 9.278, "c": 10.725, "beta": 116.97}, "sites": [["Li", "4e", 0, 0.1361, 0.25], ["Ce", "4c", 0.25, 0.25, 0], ["Br", "4e", 0, 0.6846, 0.25], ["Br", "8f", 0.1122, 0.3193, 0.1541], ["Br", "8f", 0.1754, 0.0358, 0.4836]], "relaxed_in": "r²SCAN+rVV10", "starting_structure": "a calculated one from the Alexandria database"}, "values": {"band_gap_eV": 2.27, "gap_type": "direct", "valence_top_at": "zone-boundary point k = (0.5, 0.5, −0.5)", "conduction_bottom_at": "zone-boundary point k = (0.5, 0.5, −0.5)", "least_direct_gap_eV": 2.27, "band_gap_with_spin_orbit_eV": 2.12, "least_direct_gap_with_spin_orbit_eV": 2.12}, "ground_state": {"method": "r²SCAN+rVV10", "program": "dft", "energy_above_hull_meV_per_atom": 71, "band_gap_eV": 1.26, "magnetic_order": "none"}, "notes_on_the_results": {"notes": ["The remaining notes are on the crystal's structure and ground state.", "Its Ce comes out tetravalent, with no moment, which is doubtful in a compound without N, O, F or Cl: in our tests Ce was trivalent in all 30 such compounds that had a gap and a measured structure, though most of their formulas ask for that. So the real crystal, if it exists, may have moments on Ce, and then a narrower gap or none, whatever the method's usual error."]}, "run_times": {"this_property": ["HSE06 single point with band energies (14 atoms, 45 k-points, bands at 5 k-points): 3.6 min on 32 vCPUs (Intel Xeon).", "HSE06 single point with band energies (14 atoms, 9 k-points, bands at 5 k-points): 2.0 min on 16 vCPUs (Intel Xeon).", "r²SCAN+SOC single point with band energies (14 atoms, 16 k-points, with a search for the band edges over many further k-points): 17 s on 16 vCPUs (Intel Xeon).", "HSE06+SOC single point with band energies (14 atoms, 9 k-points, bands at 1 k-point): 13 min on 16 vCPUs (Intel Xeon).", "r²SCAN single point (14 atoms, 30 k-points): 16 s on 4 vCPUs (Intel Xeon).", "r²SCAN single point (14 atoms, 98 k-points): 9 s on 16 vCPUs (Intel Xeon).", "r²SCAN single point with band energies (14 atoms, 30 k-points, bands at 44 k-points): 24 s on 16 vCPUs (Intel Xeon).", "r²SCAN single point with band energies (14 atoms, 30 k-points, bands at 13 k-points): 21 s on 4 vCPUs (Intel Xeon).", "Together these used 6.1 vCPU-hours."]}}